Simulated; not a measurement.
{"formula": "ZrGeO4", "space_group": "I4_1/a", "property": "point defect", "of": {"defect": "Ho on Zr's site"}, "method": {"name": "HSE06 supercell at one k-point, with the atoms held where r²SCAN left them after a search in PBEsol, and corrected for its size, with the 4f electrons of Ho held in the core, as many as Ho³⁺ has", "program": "VASP 6.6.1, with our DFT code for the band gap and the permittivities, and pydefect 0.10.1 for the correction", "known_error": "This sort of defect wasn't checked systematically, but donors' levels deeper than 0.1 eV were 0.3 eV from measured ones on average, and anion vacancies' 0.5 eV; any level at which the 4f shell of Ho gains or loses an electron is missing, and so is any charge that needs one; it binds localised holes less deeply than our study in r²SCAN, by up to 2 eV in the widest gaps."}, "notes": ["Charges from +1 to −1 were calculated, in a supercell of 96 atoms whose images lie 9.7 Å apart. There, at one mean-value k-point, away from Γ, VASP relaxed seven defect structures with PBEsol, and then, with r²SCAN, the best at each charge that the defect held. A relaxation stops, often at its first step in the second functional, once it is predicted to gain under 4 meV more in the first or 8 meV in the second, and that gain is counted. One that runs out of steps may have up to 50 meV left. The size correction (after Kumagai and Oba) uses a static permittivity of 14.5 to 18.4 by axis.", "The 4f electrons of Ho are held in the core, so any band edge, level or trapping that they would bring is left out.", "Only the nearest neighbours are listed, so longer bonds may be left out.", "The remaining notes are on the crystal's structure and ground state.", "The gap in r²SCAN is typically 20 to 30% too narrow, by our tests."], "caution": "Some of these results are doubtful; see the notes after them.", "structure": {"origin_choice": 2, "cell": {"a": 4.872, "c": 10.595}, "sites": [["Zr", "4a", 0, 0.25, 0.125], ["Ge", "4b", 0, 0.25, 0.625], ["O", "16f", 0.172, 0.0166, 0.2935]], "relaxed_in": "r²SCAN", "starting_structure": "a measured one from the Crystallography Open Database"}, "values": {"host_band_gap_eV": 5.78, "stable_charges": [0, -1], "further_charges_may_be_stable": true, "transition_levels": [{"charges": "0/-1", "above_valence_band_eV": null, "below_conduction_band_eV": null}]}, "ground_state": {"method": "r²SCAN", "program": "our DFT code", "energy_above_hull_meV_per_atom": 0, "magnetic_order": "none"}, "notes_on_the_results": {"notes": ["VASP then ran HSE06 on two of the defect's structures and on the perfect cell, with the atoms held. Those are the states that were stable in r²SCAN or might become so, and the hybrid hasn't tested any other charge. The valence-band top is the perfect cell's highest level, moved by r²SCAN's step from its k-point to the true top, and the gap of 5.8 eV is HSE06's by our DFT code.", "As the Fermi level rises through the gap, the defect's charge goes from 0 to −1. (0/−1) isn't settled: at a charge of 0, the study in r²SCAN, with self-interaction taken out, traps its hole, and the hybrid binds it less than that study does, and by under 0.6 eV if at all, on a structure from that study. It isn't known whether the defect can turn positive.", "Counting from the valence-band top, the study from r²SCAN's energies, in the same gap, has (0/−1) at 0.89 eV. That study's energy at a charge of 0 isn't plain r²SCAN's, whose self-interaction tends to spread a carrier. The trapped hole's energy is taken from its orbital, as calculated in the same structure without that carrier.", "At a charge of −1, it has 8 O at 2.24 to 2.34 Å, where Zr had 8 O at 2.14 to 2.28 Å.", "With self-interaction taken out, the study in r²SCAN traps a hole 0.89 eV from the valence-band top, at a charge of 0. Methods can differ by half an eV or more on such a carrier, even on one structure.", "These further numbers aren't settled. A state at a charge of 0 isn't counted, since a carrier is bound less than in r²SCAN with its self-interaction taken out. If it is counted, then by HSE06's own states, at 0 and −1, (0/−1) lies 0.57 eV above the valence-band top.", "No starting structure put a second hole into the first one's distortion, so a state with two may lie lower than any here, which would deepen its level or add one.", "HSE06 often makes so wide a gap too narrow, by a few tenths of an eV or, in the widest, by over 2 eV, so levels may lie further from one edge or both than is given, and one just inside the true gap may be missed."]}, "run_times": {"this_property": ["Our DFT code, r²SCAN single point (12 atoms, 75 k-points): 4 s on 4 vCPUs (Intel Xeon).", "Our DFT code, HSE06 single point with band energies (12 atoms, 4×4×4 k-mesh, bands at 4 k-points): 38 s on 16 vCPUs (AMD EPYC).", "Our DFT code, r²SCAN single point with band energies (12 atoms, 147 k-points, bands at 4 k-points): 8 s on 4 vCPUs (AMD EPYC).", "Our DFT code, r²SCAN DFPT Γ-point phonons, permittivity and Born charges with their ground state (12 atoms, 75 k-points, further k-points of its own for the field's response): 14 s on 16 vCPUs (AMD EPYC).", "pydefect, finite-size charge corrections, 14 runs: 2 to 4 s each on 4 vCPUs (AMD EPYC), summing to 37 s.", "Its runs, timed or not, include those on the perfect crystal, and the semilocal search for the defect's structures."]}}